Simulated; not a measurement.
{"formula": "Bi", "space_group": "R-3m", "property": "sound speeds, the Debye temperature, and rough estimates of the thermal conductivity", "method": {"name": "Christoffel's equation for sound, starting from the crystal as relaxed in RPBE", "program": "dft", "run_in": "RPBE", "by_quantity": ["Debye temperature, longitudinal speed of sound, transverse speed of sound: RPBE, from the elastic constants"], "in_general": "The elastic constants, from strained cells in the ground state's own method, give the speeds and the Debye temperature. Cahill's model gives the conductivity of a glass, and Slack's formula a rough one for the crystal, with no scattering calculated and the anharmonicity guessed from Poisson's ratio. In our test on 51 measured crystals, with r²SCAN's elastic constants, Slack's was typically off by a factor of 2.6, either way. The ground state's own program gives the stresses. Our own scripts fit the elastic constants to them, and apply the published formulas.", "caveats": ["RPBE has no long-range dispersion forces, so any speed that rests on contacts between neutral layers, chains or molecules is unsure."]}, "notes": ["RPBE has no long-range dispersion forces, so any speed that rests on contacts between neutral layers, chains or molecules is unsure."], "structure": {"cell": {"a": 4.598, "c": 12.833}, "sites": [["Bi", "6c", 0, 0, 0.2302]], "relaxed_in": "RPBE", "starting_structure": "a measured one from the Crystallography Open Database"}, "values": {"longitudinal_sound_speed_of_a_polycrystal_in_km/s": 1.9, "shear_sound_speed_of_a_polycrystal_in_km/s": 1.01, "Debye_mean_of_the_sound_speeds_in_km/s": 1.02, "highest_sound_speed_in_any_direction_in_km/s": 2.54, "lowest_sound_speed_in_any_direction_in_km/s": 0.7, "acoustic_impedance_of_a_polycrystal_in_MRayl": 16.8, "Debye_temperature_from_the_elastic_constants_in_K": 89, "least_lattice_thermal_conductivity_at_300_K_by_Cahill's_model_in_W/(m_K)": 0.19, "lattice_thermal_conductivity_at_300_K_by_Slack's_formula_in_W/(m_K)": null}, "notes_on_the_results": {"notes": ["Sound, from the elastic constants by the DFT code's RPBE: in a polycrystal 1.90 km/s lengthwise and 1.01 in shear, from a bulk modulus of 19.9 GPa, a shear modulus of 9.0 GPa and a density of 8.86 g/cm³. Its acoustic impedance is 16.8 MRayl.", "The three waves' speeds in km/s are 2.52, 1.48 and 0.70 along a; 1.31, 0.79 and 0.79 along c. Over all directions they range from 0.70 to 2.54.", "Debye temperature: 89 K, from a mean speed of 1.02 km/s, which is over the single crystal's directions and weights the slowest waves most.", "Cahill's model gives 0.19 W/(m K) at 300 K for the conductivity that its lattice would have as a glass, which is roughly the least that it could have.", "In RPBE it is a metal, whose electrons carry and scatter heat, so Slack's estimate is left out."]}, "run_times": {"this_calculation": ["RPBE relaxation in a fixed cell for the elastic constants, 4 runs (2 atoms, 18×18×18 k-mesh, 4 steps): 16 to 36 s each on 16 vCPUs, summing to 1.8 min."]}}